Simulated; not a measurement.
{"formula": "Ti2P", "space_group": "I4/mmm", "property": "plasma frequency and Fermi velocity", "method": {"name": "r²SCAN", "program": "The DFT code and BoltzTraP2 26.3.1", "known_error": "In our tests on 28 metals, its plasma frequencies missed the measured ones by 13% in the median and were mostly too high, most of all in the magnets Fe and FeSn, at 1.7 and 2.6 times the measured."}, "notes": ["BoltzTraP2 interpolated the bands from 1470 irreducible k-points. The sums over the Fermi surface are at 300 K, without spin–orbit coupling. The plasma frequency is Drude's, unscreened. All electrons are taken to have one mean free path λ, which isn't calculated. Correlations that make electrons heavier are left out."], "caution": "The crystal's structure or ground state is in some doubt; see the notes after the results.", "structure": {"cell": {"a": 3.576, "c": 13.768}, "sites": [["Ti", "4c", 0, 0.5, 0], ["Ti", "4e", 0, 0, 0.1797], ["P", "4e", 0, 0, 0.3634]], "relaxed_in": "r²SCAN", "starting_structure": "a calculated one from the Open Quantum Materials Database"}, "values": {"plasma_frequency_eV": 3.76, "rms_fermi_velocity_1e5_m_per_s": 3.86, "resistivity_times_mean_free_path_1e-16_ohm_m2": 14.1, "lowest_plasma_frequency_eV": 2.5, "highest_plasma_frequency_eV": 4.26, "resistivity_times_mean_free_path_along_best_axis_1e-16_ohm_m2": 11.2, "resistivity_times_mean_free_path_along_worst_axis_1e-16_ohm_m2": 29.5}, "ground_state": {"method": "r²SCAN", "program": "dft", "energy_above_hull_meV_per_atom": 30, "magnetic_order": "none"}, "notes_on_the_results": {"notes": ["The plasma frequency is 4.26 eV in the ab plane and 2.50 along c, with a root mean square of 3.76. On their own k-mesh, these sums have 0.53 states per eV and atom at the Fermi level.", "The resistivity times λ is 11.2 × 10⁻¹⁶ Ω m² in the ab plane and 29.5 along c, with a harmonic mean of 14.1.", "The remaining notes are on the crystal's structure and ground state.", "The crystal lies 30 meV per atom above another structure of this formula, one from OQMD in space group Pnma.", "Another structure of this formula, one from the Materials Project in space group P-62m, lies 17 meV per atom below the crystal."]}, "run_times": {"this_property": ["r²SCAN single point with band energies, 5 runs (6 atoms, 512 k-points): from 13 s to 47 s (both of those: bands at 320 k-points) on 4 vCPUs (Intel Xeon), summing to 1.9 min.", "r²SCAN single point with band energies, 2 runs (6 atoms, 512 k-points): 7 s (bands at 525 k-points) and 11 s (bands at 1,470 k-points) on 16 vCPUs (Intel Xeon).", "BoltzTraP2, band interpolation and Boltzmann transport, 4 runs (6 atoms, 5 bands): from 2 s (87 irreducible k-points) to 14 s (1,470 irreducible k-points) on 4 vCPUs (AMD EPYC), summing to 22 s.", "Together these used 14 vCPU-minutes."]}}